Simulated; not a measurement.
{"material": "amorphous Y₂O₃ on InAs", "family": "amorphous insulators on silicon, germanium and other cubic channels", "design": {"channel": "InAs", "host": "Y", "guest": "Y", "share": 0.3, "nitrogen": 0}, "what": "one periodic stack of amorphous Y₂O₃ and InAs(001), with two interfaces", "formula": "In48Y58As40O99", "method": "A stack is periodic, with two abrupt interfaces on InAs(001), and has no native oxide, interlayer, hydrogen or fixed charge. Both of the channel's faces end in In. The insulator has just enough extra anions to take the electrons of the faces' cut bonds. The insulator was melted and quenched between the faces by the learned potential PET-MAD, with every mass set to 25 u, under restraints that keep the channel whole, its back bonds free of anions, the anions apart and the film unpolarised. Then r²SCAN relaxed it for up to about eight steps at one k-point, with the channel's inner planes held, and lined up the two sides by the potentials at their atoms. The insulator's edges are medians over 6 cells of the glass alone, which PET-MAD quenched and r²SCAN relaxed. They are from PBE0 with 1/ε∞ of exact exchange, in one snapshot of PET-MAD's zero-point and 300 K vibrations. The channel's edges are HSE06's at r²SCAN's lattice, with the valence edge raised as spin–orbit coupling raises r²SCAN's. The code is our DFT code, but for the channel's lattice and spin–orbit shift and the glass's ε∞, which are VASP's.", "check_against_measurements": {"summary": "This method failed its check, against internal photoemission from one group on 12 channels and photoemission from seven groups on silicon. Between channels, a change in the insulator's conduction edge over the channel's valence edge was 0.68 eV off (root mean square), where 0.5 was allowed and predicting no change gives 0.70. A change of insulator was 0.69 eV off for electrons, against 0.64, and 0.87 for holes, against 0.92. Without silica, both were about twice as far off as predicting no change. Against internal photoemission, the conduction edges of insulators other than silica lay 0.5 eV too low on silicon, on average, and 0.5 eV too high on germanium. Barriers for holes were 0.7 eV too high on average, and Al₂O₃'s and HfO₂'s on silicon 0.9 to 2.3 eV too high. Nine of the alloy channels weren't compared, SiGe among them. The channel's gap, which the barrier for electrons subtracts, is unchecked, as are the density, the permittivity and the bonds.", "properties": {}}, "caveats": ["The potential feels no long-range field, and it sets where the ions near the interface end up, and so the interface's dipole. Melting eight pairs again in r²SCAN moved their mean barriers by up to 0.7 eV, and the standard errors leave that out.", "A stack has a gap if r²SCAN gives it over 0.3 eV at its one k-point. The others are averaged in, and the mean is unsound if they are the majority.", "By our own rule, a cell is partly crystallised if its cations' strongest Bragg peak is over half a perfect crystal's. Glassy ones have 0.15 to 0.4 of it, and some lie between.", "The hybrid's gaps of these glasses can miss those of real films by about 2 eV either way. Silica's is 9.9 eV against a measured 8.9 (Afanas'ev and Stesmans, 2000)."], "this_stack": {"electron_barrier_ev": 2.61, "hole_barrier_ev": 2.617, "r2scan_gap_at_one_k_point_ev": 1.143}, "mean_of_all_stacks": {"electron_barrier_ev": 2.838, "hole_barrier_ev": 2.389, "percent_with_a_gap": 100.0}, "partly_crystallised": false, "strongest_bragg_peak_of_the_cations": 0.396, "mean_atom_of_the_channel_faces": {"bonds_to_insulator_anions": 2.5, "bonds_to_insulator_cations": 0.062, "bonds_along_the_face": 0.0, "share_with_under_four_bonds": 0.062}, "largest_force_left_ev_angstrom": 0.233, "quench_ps": 13.8, "structure_from_learned_potential": {"lattice_angstrom": [[12.219, 0.0, 0.0], [0.0, 12.219, 0.0], [0.0, 0.0, 33.062]], "sites_fractional": [["In", 0.0203, 0.0112, 0.4538], ["In", 0.261, 0.2866, 0.4612], ["In", 0.9472, 0.5374, 0.4724], ["In", 0.2769, 0.8041, 0.4636], ["In", 0.5111, 0.0289, 0.4737], ["In", 0.7286, 0.2698, 0.4857], ["In", 0.4675, 0.494, 0.4579], ["In", 0.8038, 0.7916, 0.4667], ["As", 0.1065, 0.3889, 0.4203], ["As", 0.3781, 0.1354, 0.422], ["As", 0.1371, 0.8788, 0.4109], ["As", 0.3607, 0.6381, 0.4154], ["As", 0.6248, 0.3757, 0.4231], ["As", 0.8752, 0.1467, 0.4218], ["As", 0.6322, 0.8864, 0.4227], ["As", 0.8667, 0.64, 0.4116], ["In", 0.0032, 0.2524, 0.3708], ["In", 0.2614, 0.012, 0.3687], ["In", 0.0044, 0.7513, 0.3673], ["In", 0.2434, 0.4975, 0.3706], ["In", 0.5038, 0.2527, 0.3714], ["In", 0.7573, 0.0068, 0.3735], ["In", 0.5095, 0.7587, 0.3725], ["In", 0.7456, 0.4981, 0.3703], ["As", 0.125, 0.125, 0.3234], ["As", 0.375, 0.375, 0.3234], ["As", 0.125, 0.625, 0.3234], ["As", 0.375, 0.875, 0.3234], ["As", 0.625, 0.125, 0.3234], ["As", 0.875, 0.375, 0.3234], ["As", 0.625, 0.625, 0.3234], ["As", 0.875, 0.875, 0.3234], ["In", 0.0, 0.0, 0.2772], ["In", 0.25, 0.25, 0.2772], ["In", 0.0, 0.5, 0.2772], ["In", 0.25, 0.75, 0.2772], ["In", 0.5, 0.0, 0.2772], ["In", 0.75, 0.25, 0.2772], ["In", 0.5, 0.5, 0.2772], ["In", 0.75, 0.75, 0.2772], ["As", 0.125, 0.375, 0.231], ["As", 0.375, 0.125, 0.231], ["As", 0.125, 0.875, 0.231], ["As", 0.375, 0.625, 0.231], ["As", 0.625, 0.375, 0.231], ["As", 0.875, 0.125, 0.231], ["As", 0.625, 0.875, 0.231], ["As", 0.875, 0.625, 0.231], ["In", 0.0, 0.25, 0.1848], ["In", 0.25, 0.0, 0.1848], ["In", 0.0, 0.75, 0.1848], ["In", 0.25, 0.5, 0.1848], ["In", 0.5, 0.25, 0.1848], ["In", 0.75, 0.0, 0.1848], ["In", 0.5, 0.75, 0.1848], ["In", 0.75, 0.5, 0.1848], ["As", 0.125, 0.125, 0.1386], ["As", 0.375, 0.375, 0.1386], ["As", 0.125, 0.625, 0.1386], ["As", 0.375, 0.875, 0.1386], ["As", 0.625, 0.125, 0.1386], ["As", 0.875, 0.375, 0.1386], ["As", 0.625, 0.625, 0.1386], ["As", 0.875, 0.875, 0.1386], ["In", 0.9981, 0.9996, 0.0927], ["In", 0.2557, 0.2419, 0.0924], ["In", 0.9977, 0.5017, 0.0927], ["In", 0.2531, 0.7514, 0.0921], ["In", 0.5083, 0.9875, 0.0902], ["In", 0.7557, 0.2434, 0.0925], ["In", 0.5036, 0.4945, 0.0919], ["In", 0.7498, 0.7543, 0.0918], ["As", 0.1242, 0.3697, 0.049], ["As", 0.3752, 0.11, 0.044], ["As", 0.1223, 0.8721, 0.0449], ["As", 0.3863, 0.6295, 0.0445], ["As", 0.6277, 0.3639, 0.045], ["As", 0.8936, 0.1363, 0.0462], ["As", 0.6498, 0.8855, 0.0378], ["As", 0.8771, 0.6307, 0.0459], ["In", 0.0171, 0.27, 0.9898], ["In", 0.2216, 0.0154, 0.9973], ["In", 0.0212, 0.7316, 0.997], ["In", 0.2372, 0.5103, 0.0086], ["In", 0.5207, 0.2179, 0.0004], ["In", 0.7894, 0.0458, 0.9851], ["In", 0.5643, 0.7085, 0.0065], ["In", 0.7598, 0.4927, 0.0032], ["O", 0.4757, 0.8416, 0.5722], ["O", 0.1939, 0.3517, 0.6392], ["Y", 0.2546, 0.3432, 0.5758], ["O", 0.9025, 0.173, 0.9558], ["O", 0.4339, 0.2219, 0.9461], ["Y", 0.6682, 0.8183, 0.7896], ["Y", 0.6384, 0.2549, 0.6446], ["Y", 0.5206, 0.8169, 0.8941], ["O", 0.5, 0.7985, 0.828], ["O", 0.8708, 0.6851, 0.6887], ["Y", 0.9026, 0.5174, 0.8289], ["Y", 0.3323, 0.8232, 0.8043], ["Y", 0.6944, 0.5289, 0.7605], ["Y", 0.4712, 0.7189, 0.7153], ["Y", 0.0123, 0.2976, 0.5137], ["O", 0.6312, 0.6505, 0.5614], ["O", 0.5185, 0.001, 0.883], ["Y", 0.8303, 0.0432, 0.8281], ["O", 0.5242, 0.2357, 0.8517], ["O", 0.194, 0.241, 0.5196], ["Y", 0.5294, 0.2778, 0.7441], ["O", 0.9955, 0.7295, 0.5838], ["Y", 0.974, 0.0378, 0.7289], ["O", 0.0324, 0.6301, 0.8027], ["Y", 0.1813, 0.5651, 0.8324], ["O", 0.6482, 0.1308, 0.97], ["Y", 0.2522, 0.5684, 0.5154], ["Y", 0.974, 0.5707, 0.732], ["O", 0.2797, 0.2682, 0.7192], ["O", 0.5975, 0.866, 0.7225], ["Y", 0.7518, 0.8308, 0.6857], ["O", 0.2396, 0.2611, 0.8759], ["O", 0.8257, 0.2644, 0.6276], ["O", 0.4555, 0.5947, 0.5117], ["Y", 0.0229, 0.5482, 0.5746], ["O", 0.3262, 0.0044, 0.8064], ["Y", 0.8029, 0.7148, 0.5623], ["Y", 0.4764, 0.9724, 0.6804], ["Y", 0.1321, 0.0211, 0.8182], ["O", 0.0135, 0.0971, 0.8668], ["O", 0.6777, 0.379, 0.9057], ["Y", 0.0519, 0.8681, 0.5419], ["O", 0.7071, 0.8439, 0.5227], ["Y", 0.3061, 0.1016, 0.7465], ["O", 0.7419, 0.1615, 0.8726], ["O", 0.4359, 0.6197, 0.6056], ["Y", 0.5498, 0.0203, 0.585], ["Y", 0.0684, 0.287, 0.8546], ["Y", 0.315, 0.4901, 0.7498], ["O", 0.0273, 0.1369, 0.6253], ["Y", 0.6939, 0.0463, 0.735], ["O", 0.2675, 0.164, 0.5976], ["Y", 0.5369, 0.764, 0.5178], ["O", 0.8738, 0.3424, 0.8532], ["Y", 0.0118, 0.3004, 0.6416], ["O", 0.3416, 0.4124, 0.4938], ["O", 0.0542, 0.7469, 0.7303], ["O", 0.6122, 0.9173, 0.6401], ["O", 0.759, 0.741, 0.6254], ["O", 0.422, 0.8702, 0.4829], ["O", 0.3618, 0.7643, 0.9208], ["O", 0.8282, 0.6331, 0.7777], ["Y", 0.3498, 0.2336, 0.6562], ["O", 0.3517, 0.8415, 0.7389], ["O", 0.1886, 0.6201, 0.8962], ["O", 0.6607, 0.1067, 0.4911], ["O", 0.1824, 0.846, 0.8435], ["O", 0.577, 0.6622, 0.7667], ["O", 0.8426, 0.5362, 0.5865], ["O", 0.0091, 0.7459, 0.9337], ["Y", 0.5779, 0.1527, 0.9083], ["Y", 0.5409, 0.4898, 0.5595], ["O", 0.8654, 0.4506, 0.9571], ["Y", 0.1992, 0.5338, 0.6566], ["Y", 0.1869, 0.798, 0.9075], ["O", 0.3045, 0.445, 0.9563], ["O", 0.408, 0.2058, 0.7868], ["Y", 0.8376, 0.3046, 0.9166], ["O", 0.1257, 0.0049, 0.5046], ["Y", 0.8038, 0.3651, 0.5697], ["O", 0.217, 0.4081, 0.7982], ["O", 0.1456, 0.1564, 0.9713], ["O", 0.7116, 0.0847, 0.5838], ["O", 0.3253, 0.6376, 0.7901], ["O", 0.8042, 0.4672, 0.7078], ["O", 0.8367, 0.1252, 0.7658], ["Y", 0.8608, 0.0689, 0.6216], ["O", 0.3593, 0.4945, 0.8576], ["O", 0.2104, 0.7423, 0.5185], ["O", 0.6566, 0.0025, 0.7995], ["O", 0.4947, 0.332, 0.6821], ["O", 0.0826, 0.5008, 0.5106], ["O", 0.3672, 0.5675, 0.6936], ["O", 0.8928, 0.6757, 0.5068], ["Y", 0.8468, 0.7948, 0.9017], ["O", 0.1441, 0.4892, 0.7188], ["O", 0.6741, 0.5151, 0.8315], ["O", 0.8196, 0.8531, 0.8383], ["O", 0.6377, 0.5874, 0.9735], ["Y", 0.3608, 0.3252, 0.8325], ["O", 0.3039, 0.0534, 0.6779], ["O", 0.9151, 0.9112, 0.4893], ["O", 0.4153, 0.8106, 0.6564], ["O", 0.6031, 0.6306, 0.6744], ["O", 0.9929, 0.2287, 0.708], ["Y", 0.8335, 0.2969, 0.736], ["O", 0.2123, 0.5307, 0.579], ["Y", 0.316, 0.7657, 0.6033], ["O", 0.0065, 0.3591, 0.5755], ["O", 0.4674, 0.4338, 0.7791], ["O", 0.1916, 0.723, 0.6513], ["Y", 0.1144, 0.3187, 0.7495], ["O", 0.1637, 0.9481, 0.9432], ["O", 0.6814, 0.761, 0.9142], ["Y", 0.4931, 0.0664, 0.8205], ["Y", 0.1884, 0.8444, 0.7097], ["Y", 0.9436, 0.7879, 0.7857], ["Y", 0.4876, 0.4942, 0.6513], ["O", 0.6524, 0.3662, 0.5336], ["Y", 0.266, 0.0709, 0.5394], ["Y", 0.7964, 0.0254, 0.526], ["O", 0.2065, 0.9243, 0.5823], ["Y", 0.0223, 0.5376, 0.9236], ["Y", 0.0177, 0.0513, 0.9295], ["O", 0.0526, 0.3375, 0.9299], ["O", 0.9556, 0.4099, 0.7692], ["Y", 0.3585, 0.578, 0.9151], ["Y", 0.2621, 0.278, 0.9388], ["O", 0.869, 0.9493, 0.9408], ["O", 0.1084, 0.5904, 0.9818], ["O", 0.6472, 0.4332, 0.6206], ["O", 0.9785, 0.9666, 0.7931], ["O", 0.8698, 0.4016, 0.4991], ["O", 0.8251, 0.0014, 0.6835], ["Y", 0.6839, 0.5652, 0.9052], ["O", 0.152, 0.9982, 0.7461], ["O", 0.4154, 0.3812, 0.6005], ["O", 0.8061, 0.8679, 0.7499], ["O", 0.6863, 0.3431, 0.7733], ["O", 0.6862, 0.2122, 0.7051], ["Y", 0.5728, 0.7468, 0.6181], ["O", 0.5033, 0.1271, 0.6363], ["O", 0.8634, 0.6069, 0.8876], ["O", 0.0243, 0.5503, 0.6451], ["O", 0.1223, 0.1938, 0.7973], ["Y", 0.0078, 0.7457, 0.6501], ["Y", 0.6835, 0.3267, 0.841], ["Y", 0.7746, 0.5626, 0.6507], ["O", 0.0541, 0.4676, 0.8618], ["Y", 0.4926, 0.586, 0.8233], ["O", 0.4416, 0.0654, 0.5318], ["O", 0.5056, 0.0864, 0.733], ["O", 0.8622, 0.2018, 0.5272], ["Y", 0.166, 0.0333, 0.6328], ["O", 0.0613, 0.9221, 0.6696], ["O", 0.9163, 0.9574, 0.5735], ["O", 0.5199, 0.6227, 0.8881]]}, "structure_after_r2scan": {"lattice_angstrom": [[12.219, 0.0, 0.0], [0.0, 12.219, 0.0], [0.0, 0.0, 33.062]], "sites_fractional": [["In", 0.0021, 0.0067, 0.455], ["In", 0.2451, 0.2875, 0.4624], ["In", 0.9271, 0.5376, 0.4736], ["In", 0.2707, 0.7947, 0.4639], ["In", 0.491, 0.0302, 0.4749], ["In", 0.7082, 0.2676, 0.4859], ["In", 0.4534, 0.4943, 0.4572], ["In", 0.7836, 0.7911, 0.4664], ["As", 0.0975, 0.3917, 0.4199], ["As", 0.3664, 0.1389, 0.4222], ["As", 0.128, 0.8781, 0.4136], ["As", 0.3555, 0.6392, 0.413], ["As", 0.6153, 0.3786, 0.4233], ["As", 0.8679, 0.148, 0.4218], ["As", 0.623, 0.8911, 0.4221], ["As", 0.8593, 0.6413, 0.4111], ["In", 0.0012, 0.2502, 0.3712], ["In", 0.2555, 0.0078, 0.3701], ["In", 0.0027, 0.7491, 0.3682], ["In", 0.2387, 0.4935, 0.3707], ["In", 0.5, 0.251, 0.372], ["In", 0.7548, 0.0053, 0.3737], ["In", 0.5094, 0.7583, 0.3726], ["In", 0.7432, 0.4959, 0.3706], ["As", 0.125, 0.125, 0.3234], ["As", 0.375, 0.375, 0.3234], ["As", 0.125, 0.625, 0.3234], ["As", 0.375, 0.875, 0.3234], ["As", 0.625, 0.125, 0.3234], ["As", 0.875, 0.375, 0.3234], ["As", 0.625, 0.625, 0.3234], ["As", 0.875, 0.875, 0.3234], ["In", 0.0, 0.0, 0.2772], ["In", 0.25, 0.25, 0.2772], ["In", 0.0, 0.5, 0.2772], ["In", 0.25, 0.75, 0.2772], ["In", 0.5, 0.0, 0.2772], ["In", 0.75, 0.25, 0.2772], ["In", 0.5, 0.5, 0.2772], ["In", 0.75, 0.75, 0.2772], ["As", 0.125, 0.375, 0.231], ["As", 0.375, 0.125, 0.231], ["As", 0.125, 0.875, 0.231], ["As", 0.375, 0.625, 0.231], ["As", 0.625, 0.375, 0.231], ["As", 0.875, 0.125, 0.231], ["As", 0.625, 0.875, 0.231], ["As", 0.875, 0.625, 0.231], ["In", 0.0, 0.25, 0.1848], ["In", 0.25, 0.0, 0.1848], ["In", 0.0, 0.75, 0.1848], ["In", 0.25, 0.5, 0.1848], ["In", 0.5, 0.25, 0.1848], ["In", 0.75, 0.0, 0.1848], ["In", 0.5, 0.75, 0.1848], ["In", 0.75, 0.5, 0.1848], ["As", 0.125, 0.125, 0.1386], ["As", 0.375, 0.375, 0.1386], ["As", 0.125, 0.625, 0.1386], ["As", 0.375, 0.875, 0.1386], ["As", 0.625, 0.125, 0.1386], ["As", 0.875, 0.375, 0.1386], ["As", 0.625, 0.625, 0.1386], ["As", 0.875, 0.875, 0.1386], ["In", 0.9971, 0.0007, 0.0919], ["In", 0.2557, 0.2419, 0.0912], ["In", 0.0021, 0.498, 0.0925], ["In", 0.2597, 0.7464, 0.0894], ["In", 0.5065, 0.9891, 0.0891], ["In", 0.7544, 0.2433, 0.0925], ["In", 0.4976, 0.5024, 0.0893], ["In", 0.7499, 0.7538, 0.091], ["As", 0.1235, 0.3672, 0.0468], ["As", 0.3742, 0.1091, 0.0418], ["As", 0.1198, 0.8687, 0.0448], ["As", 0.3975, 0.6405, 0.0375], ["As", 0.6232, 0.3624, 0.0455], ["As", 0.8924, 0.1398, 0.0454], ["As", 0.6545, 0.8904, 0.0367], ["As", 0.8773, 0.6248, 0.0457], ["In", 0.0042, 0.2784, 0.9865], ["In", 0.2156, 0.0123, 0.9965], ["In", 0.0188, 0.7261, 0.9968], ["In", 0.2401, 0.5133, 0.0093], ["In", 0.5212, 0.2205, 0.998], ["In", 0.7828, 0.0457, 0.9854], ["In", 0.6008, 0.7232, 0.9898], ["In", 0.7664, 0.478, 0.0047], ["O", 0.4499, 0.8385, 0.5744], ["O", 0.1634, 0.3462, 0.6419], ["Y", 0.2221, 0.3383, 0.5792], ["O", 0.902, 0.1658, 0.9541], ["O", 0.426, 0.2157, 0.9456], ["Y", 0.6462, 0.8053, 0.7887], ["Y", 0.6138, 0.2487, 0.6447], ["Y", 0.4967, 0.8125, 0.8925], ["O", 0.4784, 0.7879, 0.8262], ["O", 0.846, 0.6793, 0.6897], ["Y", 0.8815, 0.5075, 0.8308], ["Y", 0.3093, 0.8142, 0.8035], ["Y", 0.6748, 0.5174, 0.7611], ["Y", 0.4443, 0.7058, 0.7163], ["Y", 0.989, 0.2815, 0.5155], ["O", 0.6113, 0.6507, 0.5634], ["O", 0.4957, 0.9921, 0.8802], ["Y", 0.8008, 0.027, 0.8283], ["O", 0.5099, 0.2243, 0.8487], ["O", 0.1763, 0.2413, 0.5205], ["Y", 0.5091, 0.2679, 0.7445], ["O", 0.9734, 0.7271, 0.5834], ["Y", 0.948, 0.0232, 0.7311], ["O", 0.0092, 0.6203, 0.8035], ["Y", 0.162, 0.5573, 0.8306], ["O", 0.6547, 0.1467, 0.9641], ["Y", 0.2364, 0.5647, 0.5187], ["Y", 0.9486, 0.5667, 0.7328], ["O", 0.2589, 0.2762, 0.7208], ["O", 0.5745, 0.8546, 0.7248], ["Y", 0.7275, 0.8236, 0.6872], ["O", 0.2329, 0.2533, 0.8763], ["O", 0.8014, 0.2606, 0.6282], ["O", 0.4463, 0.5928, 0.5106], ["Y", 0.9998, 0.545, 0.5751], ["O", 0.3021, 0.9949, 0.8055], ["Y", 0.7806, 0.7174, 0.5635], ["Y", 0.4475, 0.9627, 0.6848], ["Y", 0.1114, 0.0112, 0.8197], ["O", 0.0157, 0.0967, 0.8695], ["O", 0.6527, 0.3654, 0.9057], ["Y", 0.0263, 0.8735, 0.545], ["O", 0.6826, 0.8455, 0.5243], ["Y", 0.2673, 0.1054, 0.7491], ["O", 0.724, 0.1504, 0.8721], ["O", 0.4142, 0.6123, 0.6038], ["Y", 0.5218, 0.0148, 0.5882], ["Y", 0.0627, 0.2794, 0.8578], ["Y", 0.2943, 0.4681, 0.748], ["O", 0.0011, 0.1309, 0.6255], ["Y", 0.672, 0.0375, 0.7356], ["O", 0.2405, 0.1591, 0.5997], ["Y", 0.516, 0.7639, 0.52], ["O", 0.8521, 0.336, 0.8574], ["Y", 0.9851, 0.2939, 0.6427], ["O", 0.3278, 0.4147, 0.4924], ["O", 0.0275, 0.7421, 0.7325], ["O", 0.5844, 0.9128, 0.6436], ["O", 0.7364, 0.7394, 0.627], ["O", 0.4145, 0.869, 0.4806], ["O", 0.3391, 0.7592, 0.9139], ["O", 0.8046, 0.6279, 0.7786], ["Y", 0.3276, 0.2315, 0.6569], ["O", 0.3287, 0.8336, 0.7382], ["O", 0.1698, 0.6102, 0.8945], ["O", 0.6406, 0.1066, 0.4908], ["O", 0.1575, 0.8339, 0.8415], ["O", 0.5576, 0.6501, 0.766], ["O", 0.82, 0.5336, 0.5873], ["O", 0.9903, 0.7404, 0.9335], ["Y", 0.5559, 0.1428, 0.9061], ["Y", 0.5253, 0.4921, 0.5592], ["O", 0.8744, 0.4089, 0.9627], ["Y", 0.1721, 0.5295, 0.6577], ["Y", 0.1636, 0.7885, 0.9059], ["O", 0.3016, 0.4419, 0.9562], ["O", 0.3824, 0.1998, 0.7865], ["Y", 0.8048, 0.2781, 0.9176], ["O", 0.0967, 0.0125, 0.5083], ["Y", 0.7819, 0.3629, 0.5701], ["O", 0.1966, 0.3983, 0.7992], ["O", 0.1366, 0.1503, 0.9712], ["O", 0.684, 0.0792, 0.5856], ["O", 0.3075, 0.6273, 0.7878], ["O", 0.7816, 0.4598, 0.7076], ["O", 0.8128, 0.1166, 0.7666], ["Y", 0.8343, 0.064, 0.6232], ["O", 0.3428, 0.4899, 0.8569], ["O", 0.2184, 0.7397, 0.522], ["O", 0.6359, 0.9899, 0.8001], ["O", 0.4756, 0.3274, 0.6833], ["O", 0.065, 0.5188, 0.5114], ["O", 0.3416, 0.5575, 0.6933], ["O", 0.8557, 0.6713, 0.5064], ["Y", 0.822, 0.7858, 0.9076], ["O", 0.1176, 0.4842, 0.7206], ["O", 0.6576, 0.502, 0.8313], ["O", 0.7921, 0.8383, 0.843], ["O", 0.6587, 0.5726, 0.9704], ["Y", 0.3475, 0.3193, 0.8328], ["O", 0.2778, 0.0536, 0.6813], ["O", 0.894, 0.9099, 0.4905], ["O", 0.3908, 0.8006, 0.6574], ["O", 0.5775, 0.6237, 0.674], ["O", 0.9706, 0.221, 0.7089], ["Y", 0.8103, 0.2871, 0.7348], ["O", 0.1882, 0.5275, 0.5822], ["Y", 0.2912, 0.7589, 0.6026], ["O", 0.9901, 0.3537, 0.576], ["O", 0.4496, 0.4252, 0.779], ["O", 0.165, 0.7185, 0.6518], ["Y", 0.0855, 0.3161, 0.7509], ["O", 0.158, 0.9374, 0.9427], ["O", 0.6488, 0.7704, 0.9287], ["Y", 0.4693, 0.0576, 0.8168], ["Y", 0.1625, 0.8353, 0.7104], ["Y", 0.9219, 0.7785, 0.7892], ["Y", 0.4626, 0.4869, 0.6506], ["O", 0.6344, 0.3668, 0.533], ["Y", 0.243, 0.0694, 0.5415], ["Y", 0.7685, 0.0203, 0.5274], ["O", 0.1799, 0.9232, 0.5842], ["Y", 0.0169, 0.5229, 0.924], ["Y", 0.0125, 0.0416, 0.931], ["O", 0.0704, 0.3401, 0.9298], ["O", 0.9276, 0.4022, 0.7703], ["Y", 0.3409, 0.5736, 0.914], ["Y", 0.2512, 0.2751, 0.94], ["O", 0.8569, 0.9438, 0.9404], ["O", 0.1111, 0.5911, 0.9789], ["O", 0.6225, 0.4279, 0.6196], ["O", 0.9529, 0.9583, 0.7974], ["O", 0.859, 0.3975, 0.5009], ["O", 0.8014, 0.9931, 0.6844], ["Y", 0.6642, 0.5433, 0.9034], ["O", 0.1241, 0.9851, 0.7475], ["O", 0.3826, 0.3698, 0.6051], ["O", 0.7875, 0.8639, 0.7516], ["O", 0.6661, 0.332, 0.7729], ["O", 0.6639, 0.2026, 0.7046], ["Y", 0.5476, 0.743, 0.6201], ["O", 0.4769, 0.1219, 0.6391], ["O", 0.8384, 0.5961, 0.891], ["O", 0.9979, 0.5489, 0.6461], ["O", 0.1144, 0.1819, 0.7944], ["Y", 0.9815, 0.7411, 0.6501], ["Y", 0.6691, 0.3145, 0.8398], ["Y", 0.7506, 0.5582, 0.6511], ["O", 0.0356, 0.4591, 0.8611], ["Y", 0.4711, 0.5797, 0.8219], ["O", 0.419, 0.0608, 0.5336], ["O", 0.4876, 0.0768, 0.737], ["O", 0.836, 0.1979, 0.5294], ["Y", 0.1409, 0.0303, 0.6353], ["O", 0.0353, 0.916, 0.6708], ["O", 0.8876, 0.9515, 0.5751], ["O", 0.5075, 0.6193, 0.8875]]}, "definitions": "The barrier for holes is the channel's valence edge less the insulator's, and that for electrons is the insulator's conduction edge less the channel's. By our own rule, the glass's valence edge passes over one filled level for every 20 anions, which in oxides usually puts it 0.2 to 0.7 eV under the highest, and with nitrogen can put it further. Its conduction edge passes over up to as many empty levels that are spread over fewer than ten atoms.", "run_times": ["r²SCAN and HSE06 on the channel's crystal in our DFT code (8 atoms): 52 s on 16 vCPUs (AMD EPYC).", "melt, quench and vibrations of the glass with PET-MAD, 6 runs (100 atoms): 794 to 1,457 s each on 4 vCPUs (AMD EPYC, Intel Xeon).", "r²SCAN relaxation of the glass in our DFT code, 6 runs (100 atoms): 71 to 793 s each on 16 vCPUs (AMD EPYC, Intel Xeon).", "levels of the glass in our DFT code, once with HSE06 and twice with dielectric-dependent PBE0, 6 runs (100 atoms): 268 to 374 s each on 16 vCPUs (AMD EPYC, Intel Xeon).", "melt and quench of the insulator on the channel with PET-MAD, 10 runs (245 atoms): 550 to 1,357 s each on 16 vCPUs (AMD EPYC, Intel Xeon).", "r²SCAN relaxation of the stack in our DFT code, 10 runs (245 atoms): 278 to 586 s each on 16 vCPUs (AMD EPYC, Intel Xeon)."]}